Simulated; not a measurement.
{"formula": "NaBa2Nb5O15", "space_group": "P4bm", "property": "refractive index and optical absorption", "method": {"name": "r²SCAN by independent particles, moved to HSE06's gap, without excitons, local fields, phonons or spin–orbit coupling", "program": "dft", "known_error": "In our tests on 54 crystals with direct gaps over 1.2 eV, it missed the refractive index measured below the gap by 3% on average, while Abbe numbers were about a quarter too high, and absorption near the edge was often only half the measured."}, "notes": ["The onsets share the error of HSE06's gap. In our tests on 35 oxides of early transition metals to which it gave over 4 eV, HSE06's gap was always wider than the measured one, mostly an edge of absorption, by 1.0 eV on average.", "The remaining notes are on the crystal's structure and ground state.", "In a wide-gap oxide of Ti, V, Nb, Ta, Mo or W, the gap in r²SCAN is typically 0 to 15% below the measured edge of absorption, by our tests."], "values": {"refractive_index_at_long_wavelengths": 2.15, "electronic_permittivity": 4.63, "refractive_index_at_589_nm": 2.22, "refractive_index_at_589_nm_by_polarisation": {"across c": 2.24, "along c": 2.19}, "birefringence_at_long_wavelengths": 0.031, "birefringence_at_589_nm": 0.045, "abbe_number": 23, "onset_of_direct_absorption_at_1_per_μm_eV": 4.49, "onset_above_band_gap_eV": 0.46, "onset_of_direct_absorption_at_10_per_μm_eV": 4.76, "direct_absorption_at_589_nm_per_μm": 0, "efficiency_of_an_ideal_solar_cell_0.5_μm_thick_by_direct_absorption_percent": 0.0}, "measured": ["Measured on Ba2NaNb5O15 (phase not stated): refractive index 2.22 (single crystal, at 633 nm).", "Measured on Ba2NaNb5O15 (phase not stated): refractive index 2.32 (single crystal, at 633 nm, in the basal plane).", "Measured on Ba2NaNb5O15 (phase not stated): refractive index 2.218 (single crystal, along c, 298 K).", "Measured on Ba2NaNb5O15 (tungsten bronze): refractive index 2.326 (in the basal plane).", "Measured on Ba2NaNb5O15 (phase not stated): refractive index 2.31 (at 589 nm).", "Measured on Ba2NaNb5O15 (phase not stated): refractive index 2.22 (at 630 nm, along c, 298 K).", "Measured on Ba2NaNb5O15 (Cmm2): size of the birefringence 0.1 (approximate, negative biaxial)."], "structure": {"cell": {"a": 12.474, "c": 4.058}, "sites": [["Na", "2a", 0, 0, 0.0049], ["Ba", "4c", 0.1715, 0.6715, 0.0534], ["Nb", "2b", 0.5, 0, 0.5399], ["Nb", "8d", 0.0751, 0.2087, 0.5444], ["O", "2b", 0.5, 0, 0.089], ["O", "4c", 0.2818, 0.7818, 0.5872], ["O", "8d", 0.0063, 0.6566, 0.5958], ["O", "8d", 0.0687, 0.8586, 0.6045], ["O", "8d", 0.0774, 0.2048, 0.0937]], "relaxed_in": "r²SCAN", "starting_structure": "a calculated one from the Materials Project"}, "ground_state": {"method": "r²SCAN", "program": "dft", "energy_above_hull_meV_per_atom": 12, "magnetic_order": "none"}, "notes_on_the_results": {"notes": ["Every transition is moved up by 0.99 eV, which makes the least direct gap 4.06 eV, as in HSE06. The band gap in HSE06 is 4.02 eV, and without phonons nothing is absorbed between the two.", "The transition across r²SCAN's least direct gap, at Z, is forbidden or nearly so: its Kane energy 2|p|²/m is under 0.01 eV. The first transition at that point whose mean Kane energy is 1 eV or more lies 0.58 eV higher.", "Direct absorption that is under 1 per μm, but can still matter in a thick piece, begins at the least direct gap of 4.06 eV.", "Some polarisation reaches 1 per μm at 4.47 eV, and at 4.94 eV all of them do, a spread of 0.47 eV. By axis, it is first reached at 4.47 eV across c and 4.94 eV along c.", "Up to 11 eV, the mean ε₂, smoothed by 0.1 eV, has peaks of 8.0 at 6.7 eV and 5.0 at 9.8 eV."]}, "run_times": {"this_property": ["HSE06 single point with band energies (46 atoms, 12 k-points, bands at 7 k-points): 1.8 min on 16 vCPUs (AMD EPYC).", "r²SCAN single point with independent-particle optics (46 atoms, 32 k-points, 390 bands, k·p interpolation between the k-points): 5.2 min on 4 vCPUs (AMD EPYC).", "r²SCAN single point with independent-particle optics (46 atoms, 32 k-points, 1 k-point for the optics, 142 empty bands): 2.3 min on 4 vCPUs (AMD EPYC).", "Together these used 59 vCPU-minutes."]}}